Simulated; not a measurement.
{"formula": "Ca2Zn4AlSi3", "space_group": "P-4m2", "property": "Bader charges", "method": {"name": "r²SCAN, with Bader's analysis of the density", "program": "our DFT code", "known_error": "In our tests on over 100 crystals, our DFT code's and VASP's mean charges of an element differed by 0.01 e in the median, and by about 0.3 e at most, in perchlorates, where our DFT code's match a calculation with all the electrons."}, "notes": ["Sites are numbered by element in the order of the structure's list, and are given only where an element's atoms differ by 0.05 e or more.", "A Bader charge is not an oxidation state: in a salt it's usually smaller, and in an alloy it also counts how the atoms share the space.", "Our own script averages the atoms' charges, and gives any maximum of the density on a bond between two like atoms of a non-metal or metalloid to those atoms.", "Electrons between the atoms, as in an electride, count as an atom's unless the density has a maximum there."], "values": {"mean_charges_e": {"Ca": 1.39, "Zn": -0.3, "Al": 0.97, "Si": -0.85}, "charges_of_unlike_sites_e": {"Zn1": 0.09, "Zn2": 0.08, "Zn3": -0.69, "Si1": -0.76, "Si2": -0.89}, "mean_basin_volumes_Å3": {"Ca": 13.8, "Zn": 17.6, "Al": 13.3, "Si": 22.9}}, "structure": {"cell": {"a": 4.106, "c": 10.67}, "sites": [["Ca", "2g", 0, 0.5, 0.2426], ["Zn", "1a", 0, 0, 0], ["Zn", "1b", 0.5, 0.5, 0], ["Zn", "2g", 0, 0.5, 0.6414], ["Al", "1c", 0.5, 0.5, 0.5], ["Si", "1d", 0, 0, 0.5], ["Si", "2g", 0, 0.5, 0.8647]], "relaxed_in": "r²SCAN", "starting_structure": "a calculated one from the Alexandria database"}, "ground_state": {"method": "r²SCAN", "program": "our DFT code", "energy_above_hull_meV_per_atom": 21, "magnetic_order": "none"}, "run_times": {"this_property": ["Our DFT code, r²SCAN single point with Bader charges (10 atoms, 486 k-points): 32 s on 4 vCPUs (AMD EPYC)."]}}